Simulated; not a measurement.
{"stack_from_the_bottom_up": "Mo(110) | TiSi(010)", "subject": "The electrical resistance and the adhesion of a clean, sharp join of two conductors, as at the floor of a via in a chip's wiring.", "series": ["Sharp joins with Mo(110) (what changes is the other conductor, and with it the match of the lattices)", "Sharp joins with TiSi(010) (what changes is the other conductor, and with it the match of the lattices)"], "method": {"structure": "Plane-wave PAW r²SCAN in our DFT code, at 0 K, with a smooth cutoff centred on 450 eV and no spin–orbit coupling. The slab has 154 atoms and 98 Å², with vacuum beyond it and a dipole correction. Its crystals share one plane lattice, at which each bulk was relaxed along the normal. Each lead's outer planes keep that bulk's spacing, and the upper ones move as one block. The rest was relaxed with 10 k-points in the plane and 0.2 eV of Gaussian smearing, without spin.", "search": "The learned potentials PET-MAD-XS and PET-MAD proposed forms, in 765 relaxations and short anneals. Those varied each crystal's translation and twin, and the number of each lead's atoms at its face (by whole formula units), which come from or go to its bulk. The first, independent searches ended 0.00 and 0.02 J/m² over PET-MAD's lowest, and others went on from their forms, so a lower one may well exist. r²SCAN relaxed 7 forms, and the lowest that kept both leads' crystals whole is given, whose start PET-MAD had put 0.02 J/m² over its own. The faces, their terminations and orientation, and the repeat were chosen, and not searched. The interfaces were kept sharp, so mixing and reaction weren't tried.", "resistance": "Landauer transmission at zero bias between two semi-infinite perfect crystals, from plane-wave PAW DFT in our DFT code, in r²SCAN, PBEsol and LAK (the meta-GGA of Lebeda, Aschebrock and Kümmel), all on one structure. The junction's potential comes from a slab of 284 atoms, with about 15 Å or more of each crystal, k-points that span 38 Å or more, a Gaussian smearing of 0.1 eV and no search for lower electronic states. Each crystal's potential comes from a bulk run of its own. The plane waves fade out smoothly around 450 eV in r²SCAN, 330 eV in PBEsol and 570 eV in LAK. The conductance per area, G, is averaged over the electrons' energies at 300 K, with the atoms at rest, and is summed over 50 inequivalent k-points in r²SCAN, on a fixed mesh of 12×8. With G₁ and G₂ the perfect crystals' ballistic conductances, the specific resistance is 1/G − (1/G₁ + 1/G₂)/2, a formula that takes the arriving electrons' directions to be randomised. 1 fΩ m² is 10⁻¹⁵ Ω m².", "adhesion": "The work of adhesion parts two materials. A bare lead is left with a perfect, pure face, for which any atoms come from or go to its bulk. Each half keeps the stack's plane lattice, and was shaken and relaxed by r²SCAN, with no search for reconstructions. The energies are single points with 20 k-points and 0.15 eV of smearing, extrapolated to none, each with a search for lower electronic states, which tries other magnetic orders in r²SCAN only. PBEsol and RPBE use r²SCAN's structures, scaled evenly to their own mean volume of the two leads."}, "checks_and_errors": {"resistance": "This method missed its lab check. On sharp joins of 27 pairs of elemental metals, the main method differed from the resistances measured in cold, mostly sputtered multilayers by a factor of 1.8 on average, with 16 too high, and several off by over threefold. A magnet counted by a quarter of the sum of its two spins' resistances. Without the 4 pairs that mix most in those samples the mean factor was 1.6. Where two pairs' measurements differ by over 75%, it ordered them rightly 83% of the time. Through a layer of h-BN it was many orders of magnitude under the one measurement, whose transferred sheet may not have been in clean contact. We found no usable measurement for a conducting liner, a residue or a compound's join. As a second code, SIESTA with TBtrans repeated 88 of our smaller junctions in PBEsol, on the same structures and by the same formula. Of those, 53 had a liner or residue, and 81 were drawn at random. It gave no result on 2 more. It hadn't finished 2 more. Our DFT code's whole resistance differed from SIESTA's by a median 1.9%, and by at most 17%.", "adhesion": "Works of adhesion missed our lab check, on 12 similar pairs, nearly all with Cu. Clean cells at 0 K differed from the measurements, most of which were made hot, by 99% of their size on average (10 too high).", "our_tests_of_these_stacks": "In 12 stacks, longer leads with refined k-points moved the resistance by under 4%, but by 9% through graphene. In eight, denser k-points moved the work by under 1%. Relaxing 4 Å more of each lead moved the work by up to 3%, and the resistance by up to 4% in six joins and by 5, 9 and 21% through three crystalline films. In 12 joins drawn at random, a search of twice the effort from another seed found a form over 0.01 J/m² lower once, by 0.02 J/m². Another orientation can change both values far more. ", "limits": "A real join is often rough, mixed or contaminated. A small repeat has no widely spaced misfit dislocations, and fixes the crystals' orientation and strain."}, "layers_in_r²SCAN": {"lower Mo": {"crystal": "bcc", "surface_cells": 14, "principal_strains_in_the_plane_percent": [1.1, -1.5], "strain_along_the_normal_percent": 0.1}, "upper TiSi": {"crystal": "FeB type", "axes_of_its_indices_A": [6.5, 3.6, 5.0], "surface_cells": 3, "principal_strains_in_the_plane_percent": [1.6, -1.1], "strain_along_the_normal_percent": 0.0, "least_angle_between_its_closest_rows_and_those_of_the_crystal_below_deg": 1}, "atoms_added_to_the_lower_and_the_upper_lead's_perfect_face": [0, 0]}, "resistance": {"by_method": {"r²SCAN": {"specific_resistance_fOhm_m2": 5.09, "conductance_per_fOhm_m2": 0.1328, "perfect_crystal's_ballistic_conductance_per_fOhm_m2": {"lower Mo": 1.17, "upper TiSi": 0.248}, "percent_of_channels_reflected": {"lower Mo": 88.7, "upper TiSi": 46.5}, "percent_that_must_reflect_for_want_of_a_channel_at_the_same_wavevector_of_this_cell": {"lower Mo": 79.0, "upper TiSi": 1.0}, "change_in_the_resistance_on_every_other_k_point_percent": 0.9}, "PBEsol": {"specific_resistance_fOhm_m2": 4.87, "conductance_per_fOhm_m2": 0.1384, "perfect_crystal's_ballistic_conductance_per_fOhm_m2": {"lower Mo": 1.21, "upper TiSi": 0.257}, "percent_of_channels_reflected": {"lower Mo": 88.5, "upper TiSi": 46.2}, "percent_that_must_reflect_for_want_of_a_channel_at_the_same_wavevector_of_this_cell": {"lower Mo": 79.0, "upper TiSi": 1.0}, "change_in_the_resistance_on_every_other_k_point_percent": -4.4}, "LAK": {"specific_resistance_fOhm_m2": 5.29, "conductance_per_fOhm_m2": 0.1284, "perfect_crystal's_ballistic_conductance_per_fOhm_m2": {"lower Mo": 1.13, "upper TiSi": 0.243}, "percent_of_channels_reflected": {"lower Mo": 88.6, "upper TiSi": 47.2}, "percent_that_must_reflect_for_want_of_a_channel_at_the_same_wavevector_of_this_cell": {"lower Mo": 78.0, "upper TiSi": 0.0}, "change_in_the_resistance_on_every_other_k_point_percent": 1.8}}, "range_across_methods_as_percent_of_their_mean": 8.3, "what_it_adds_to_a_via_of_10_by_10_nm_in_r²SCAN_ohm": 50.9, "specific_resistance_if_the_join_scattered_every_electron_at_random_from_r²SCAN's_leads_fOhm_m2": 2.44}, "adhesion": {"lower Mo | upper TiSi": {"work_of_adhesion_J_m2": {"r²SCAN": 3.73, "PBEsol": 4.03, "RPBE": 3.22}, "work_functions_of_the_parted_faces_in_r²SCAN_eV": {"lower half": 4.53, "upper half": 3.95}}}, "with_copper_for_comparison": {"Cu(111) | Mo(110)": {"specific_resistance_fOhm_m2": {"r²SCAN": 1.46, "PBEsol": 1.39, "LAK": 1.53}, "work_of_adhesion_J_m2": {"r²SCAN": 3.58, "PBEsol": 3.82, "RPBE": 2.85}}, "Cu(111) | TiSi(010)": {"specific_resistance_fOhm_m2": {"r²SCAN": 6.02, "PBEsol": 5.89, "LAK": 6.13}, "work_of_adhesion_J_m2": {"r²SCAN": 2.62, "PBEsol": 2.87, "RPBE": 2.01}}}, "bonds_and_charges_in_r²SCAN": {"lower Mo | upper TiSi": {"spacing_of_the_two_first_layers_A": 2.19, "their_ranges_of_heights_A": [0.31, 0.28], "pairs_of_the_two_materials": {"Mo-Si": {"shortest_A": 2.44, "within_3.07_A": {"per_nm2": 18.4, "mean_A": 2.71}}, "Mo-Ti": {"shortest_A": 2.54, "within_3.48_A": {"per_nm2": 20.4, "mean_A": 2.91}}}, "atoms_at_the_interface": {"lower Mo": {"Mo": {"atoms": 14, "mean_bader_charge_e": -0.07, "mean_hirshfeld_moment_muB": 0.0}}, "upper TiSi": {"Ti": {"atoms": 6, "mean_bader_charge_e": 1.23, "mean_hirshfeld_moment_muB": 0.0}, "Si": {"atoms": 6, "mean_bader_charge_e": -0.98, "mean_hirshfeld_moment_muB": 0.0}}}}, "the leads' deeper relaxed planes": {"lower Mo": {"Mo": {"atoms": 28, "mean_bader_charge_e": 0.01, "mean_hirshfeld_moment_muB": 0.0}}, "upper TiSi": {"Ti": {"atoms": 18, "mean_bader_charge_e": 1.26, "mean_hirshfeld_moment_muB": 0.0}, "Si": {"atoms": 18, "mean_bader_charge_e": -1.3, "mean_hirshfeld_moment_muB": 0.0}}}, "net_bader_charge_e_per_nm2": {"lower Mo": -0.8, "upper TiSi": 0.8}}, "notes": ["r²SCAN found moments of up to 0.5 μB in the stack and 0.5 μB in the upper half, counting the slab's far faces. The other methods' single points lost them, so those moments may be an artefact of r²SCAN."], "structure": {"about": "The relaxed slab. Its first 28 atoms and its next 36 are perfect crystal, which the lower and the upper lead continue.", "cell_A": [[8.1926, 0.0, 0.0], [1.2128, 11.9417, 0.0], [0.0, 0.0, 36.0]], "atoms_A": [["Mo", 6.025, 1.706, 8.731], ["Mo", 6.87, 4.265, 8.731], ["Mo", 7.715, 6.824, 8.731], ["Mo", 8.56, 9.383, 8.731], ["Mo", 0.0, 0.0, 8.731], ["Mo", 0.845, 2.559, 8.731], ["Mo", 1.69, 5.118, 8.731], ["Mo", 2.535, 7.677, 8.731], ["Mo", 3.38, 10.236, 8.731], ["Mo", 3.013, 0.853, 8.731], ["Mo", 3.858, 3.412, 8.731], ["Mo", 4.703, 5.971, 8.731], ["Mo", 5.548, 8.53, 8.731], ["Mo", 6.393, 11.089, 8.731], ["Mo", 7.531, 2.132, 6.5], ["Mo", 8.376, 4.691, 6.5], ["Mo", 1.029, 7.25, 6.5], ["Mo", 1.874, 9.809, 6.5], ["Mo", 1.506, 0.426, 6.5], ["Mo", 2.351, 2.985, 6.5], ["Mo", 3.196, 5.544, 6.5], ["Mo", 4.042, 8.103, 6.5], ["Mo", 4.887, 10.662, 6.5], ["Mo", 4.519, 1.279, 6.5], ["Mo", 5.364, 3.838, 6.5], ["Mo", 6.209, 6.397, 6.5], ["Mo", 7.054, 8.956, 6.5], ["Mo", 7.899, 11.515, 6.5], ["Ti", 9.181, 11.276, 24.94], ["Ti", 6.046, 7.296, 24.94], ["Ti", 2.911, 3.315, 24.94], ["Ti", 6.212, 2.305, 24.94], ["Ti", 4.289, 10.266, 24.94], ["Ti", 1.154, 6.285, 24.94], ["Si", 7.016, 9.861, 24.94], ["Si", 3.881, 5.881, 24.94], ["Si", 0.746, 1.9, 24.94], ["Si", 3.945, 0.76, 24.94], ["Si", 2.022, 8.721, 24.94], ["Si", 7.08, 4.741, 24.94], ["Ti", 6.634, 11.644, 26.756], ["Ti", 3.499, 7.664, 26.756], ["Ti", 8.557, 3.683, 26.756], ["Ti", 8.391, 8.674, 26.756], ["Ti", 5.256, 4.694, 26.756], ["Ti", 2.121, 0.713, 26.756], ["Si", 7.586, 1.118, 26.756], ["Si", 5.664, 9.079, 26.756], ["Si", 2.529, 5.098, 26.756], ["Si", 2.466, 10.219, 26.756], ["Si", 7.523, 6.238, 26.756], ["Si", 4.388, 2.258, 26.756], ["Ti", 9.181, 11.276, 28.572], ["Ti", 6.046, 7.296, 28.572], ["Ti", 2.911, 3.315, 28.572], ["Ti", 6.212, 2.305, 28.572], ["Ti", 4.289, 10.266, 28.572], ["Ti", 1.154, 6.285, 28.572], ["Si", 7.016, 9.861, 28.572], ["Si", 3.881, 5.881, 28.572], ["Si", 0.746, 1.9, 28.572], ["Si", 3.945, 0.76, 28.572], ["Si", 2.022, 8.721, 28.572], ["Si", 7.08, 4.741, 28.572], ["Mo", 1.61, 0.378, 15.596], ["Mo", 2.239, 2.968, 15.294], ["Mo", 3.089, 5.498, 15.338], ["Mo", 4.02, 8.044, 15.608], ["Mo", 5.015, 10.691, 15.411], ["Mo", 4.556, 1.395, 15.36], ["Mo", 5.285, 3.855, 15.515], ["Mo", 6.165, 6.372, 15.409], ["Mo", 7.123, 8.916, 15.405], ["Mo", 7.909, 11.526, 15.391], ["Mo", 7.537, 2.078, 15.379], ["Mo", 8.349, 4.692, 15.425], ["Mo", 1.034, 7.276, 15.345], ["Mo", 1.975, 9.894, 15.395], ["Mo", 3.012, 0.844, 13.196], ["Mo", 3.859, 3.431, 13.169], ["Mo", 4.683, 5.972, 13.2], ["Mo", 5.549, 8.518, 13.258], ["Mo", 6.413, 11.1, 13.201], ["Mo", 6.019, 1.73, 13.172], ["Mo", 6.869, 4.254, 13.214], ["Mo", 7.709, 6.814, 13.169], ["Mo", 8.559, 9.393, 13.184], ["Mo", 0.025, -0.003, 13.22], ["Mo", 0.841, 2.541, 13.184], ["Mo", 1.655, 5.123, 13.147], ["Mo", 2.549, 7.689, 13.201], ["Mo", 3.409, 10.228, 13.231], ["Mo", 4.521, 1.28, 10.967], ["Mo", 5.361, 3.846, 10.96], ["Mo", 6.203, 6.404, 10.978], ["Mo", 7.055, 8.963, 10.973], ["Mo", 7.903, 11.516, 10.968], ["Mo", 7.53, 2.126, 10.965], ["Mo", 8.373, 4.688, 10.958], ["Mo", 1.025, 7.257, 10.96], ["Mo", 1.879, 9.81, 10.973], ["Mo", 1.518, 0.417, 10.972], ["Mo", 2.351, 2.982, 10.956], ["Mo", 3.194, 5.55, 10.959], ["Mo", 4.042, 8.105, 10.973], ["Mo", 4.895, 10.652, 10.974], ["Ti", 9.252, 11.307, 17.705], ["Ti", 6.146, 7.526, 17.759], ["Ti", 3.145, 3.342, 17.637], ["Ti", 6.158, 2.175, 17.687], ["Ti", 4.106, 10.177, 17.739], ["Ti", 1.223, 6.107, 17.683], ["Si", 6.844, 10.187, 17.547], ["Si", 4.137, 5.885, 17.502], ["Si", 0.774, 2.032, 17.479], ["Si", 3.959, 0.567, 17.582], ["Si", 1.948, 8.614, 17.528], ["Si", 6.933, 4.819, 17.503], ["Ti", 6.656, 11.672, 19.61], ["Ti", 3.506, 7.661, 19.445], ["Ti", 0.372, 3.716, 19.436], ["Ti", 8.33, 8.716, 19.459], ["Ti", 5.282, 4.659, 19.498], ["Ti", 2.104, 0.708, 19.433], ["Si", 7.637, 1.142, 19.476], ["Si", 5.66, 9.168, 19.528], ["Si", 2.627, 5.085, 19.465], ["Si", 2.405, 10.168, 19.521], ["Si", 7.538, 6.226, 19.465], ["Si", 4.383, 2.18, 19.495], ["Ti", 9.182, 11.282, 21.328], ["Ti", 6.067, 7.3, 21.307], ["Ti", 2.934, 3.321, 21.313], ["Ti", 6.216, 2.292, 21.312], ["Ti", 4.269, 10.262, 21.338], ["Ti", 1.173, 6.252, 21.3], ["Si", 7.02, 9.861, 21.339], ["Si", 3.897, 5.892, 21.294], ["Si", 0.759, 1.923, 21.288], ["Si", 3.902, 0.762, 21.325], ["Si", 1.997, 8.694, 21.3], ["Si", 7.094, 4.736, 21.294], ["Ti", 6.636, 11.653, 23.125], ["Ti", 3.5, 7.665, 23.115], ["Ti", 0.375, 3.692, 23.118], ["Ti", 8.384, 8.662, 23.126], ["Ti", 5.261, 4.694, 23.111], ["Ti", 2.108, 0.709, 23.126], ["Si", 7.598, 1.13, 23.122], ["Si", 5.665, 9.076, 23.132], ["Si", 2.546, 5.102, 23.12], ["Si", 2.453, 10.205, 23.128], ["Si", 7.53, 6.225, 23.117], ["Si", 4.389, 2.255, 23.127]]}, "run_times": ["r²SCAN relaxation of a bulk crystal, in our DFT code (1 atoms): 4 s on 8 vCPUs (AMD EPYC).", "r²SCAN relaxation of a bulk crystal, in our DFT code (8 atoms): 16 s on 16 vCPUs (AMD EPYC).", "r²SCAN relaxation of the bulk crystals on their common plane lattice, in our DFT code (8 atoms): 47 s on 16 vCPUs (AMD EPYC).", "search for the stack's forms with the learned potentials PET-MAD-XS and PET-MAD, 4 runs (154 to 156 atoms): 533 to 946 s each on 16 vCPUs (AMD EPYC, Intel Xeon).", "r²SCAN relaxation of the stack, in our DFT code, 7 runs (154 to 158 atoms): 439 to 1,247 s each on 32 vCPUs (AMD EPYC, Intel Xeon).", "r²SCAN single point of a strained bulk crystal, in our DFT code, 2 runs (1 to 8 atoms): 82 to 423 s each on 16 vCPUs (Intel Xeon).", "r²SCAN single point, in our DFT code (154 atoms): 160 s on one H100.", "r²SCAN relaxation of one of the parted halves, in our DFT code, 2 runs (70 to 84 atoms): 276 to 333 s each on 16 vCPUs (Intel Xeon).", "r²SCAN single point, in our DFT code, 2 runs (70 to 84 atoms): 1,282 to 2,156 s each on 16 vCPUs (AMD EPYC).", "PBEsol relaxation of a bulk crystal, in our DFT code (1 atoms): 6 s on 8 vCPUs (AMD EPYC).", "PBEsol relaxation of a bulk crystal, in our DFT code (8 atoms): 16 s on 16 vCPUs (AMD EPYC).", "PBEsol single point, in our DFT code (70 atoms): 1,123 s on 16 vCPUs (AMD EPYC).", "RPBE relaxation of a bulk crystal, in our DFT code (1 atoms): 6 s on 8 vCPUs (AMD EPYC).", "RPBE relaxation of a bulk crystal, in our DFT code (8 atoms): 41 s on 16 vCPUs (Intel Xeon).", "RPBE single point, in our DFT code (70 atoms): 846 s on 16 vCPUs (AMD EPYC).", "PBEsol single point, in our DFT code, 2 runs (84 to 154 atoms): 17 to 33 s each on one H100.", "RPBE single point, in our DFT code, 2 runs (84 to 154 atoms): 23 to 45 s each on one H100.", "r²SCAN transmission in our DFT code (284 atoms): 178 s on one H100.", "PBEsol transmission in our DFT code (284 atoms): 135 s on one H100.", "LAK transmission in our DFT code (284 atoms): 234 s on one H100."]}